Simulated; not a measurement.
{"formula": "Sc2O3", "space_group": "Ia-3", "property": "relaxed structure and ground state", "method": {"name": "B3LYP", "program": "dft", "in_general": "The crystal is relaxed with density functional theory in a plane-wave PAW code, using B3LYP, a hybrid functional that was fitted to molecules, with a fifth of exact exchange, with spin. DFT starts from a learned potential's guess (PET-MAD or PET-OMat) where that lies near the starting structure, and from the starting structure too where the guess goes far. A few collinear magnetic orders are tried wherever a moment survives, and the relaxation keeps the starting symmetry unless such an order lowers it. All this is at 0 K, for perfectly ordered crystals, without zero-point energy, spin–orbit coupling, a Hubbard U or long-range dispersion forces. Here r²SCAN relaxes each crystal first and searches its magnetic orders. B3LYP then relaxes it again on a coarser k-mesh, and its energy is corrected to the usual mesh by the change that r²SCAN shows between the two. In HSE06, where we tested it, that leaves an error of about 2 meV per atom in an insulator, and up to 20 in a metal. Where both functionals give a crystal no moments and a gap of over 0.15 eV, and r²SCAN shows that the coarser mesh displaces its structure, that is corrected in the same way."}, "structure": {"cell": {"a": 9.895}, "sites": [["Sc", "8a", 0, 0, 0], ["Sc", "24d", 0.2854, 0, 0.25], ["O", "48e", 0.0957, 0.1413, 0.6313]], "relaxed_in": "B3LYP", "starting_structure": "a measured one from the Crystallography Open Database", "before_relaxation": {"space_group": "Ia-3", "cell": {"a": 9.835}, "sites": [["Sc", "8a", 0, 0, 0], ["Sc", "24d", 0.2849, 0, 0.25], ["O", "48e", 0.0954, 0.1412, 0.6313]]}}, "values": {"volume_Å3_per_atom": 12.11, "density_g_per_cm3": 3.78, "formation_energy_eV_per_atom": -3.928, "band_gap_eV": 5.93, "least_direct_gap_eV": 5.93, "magnetic_order": "none"}, "measured": ["Measured at an unlisted temperature: a = 9.835 Å (Crystal Growth & Design, 2010; COD 4501808). The relaxed volume is 1.8% larger. In the measured cell, the relaxed fractional coordinates put every atom within 0.01 Å of its measured place."], "notes_on_the_results": {"notes": ["Relaxed Sc₂O₃: space group Ia-3, 40 atoms in the primitive cell, 12.11 Å³ per atom, 3.78 g/cm³", "Neighbours: Sc1 has 6 O at 2.13 Å [ScO₆ octahedron, angles 81 to 99°]. Sc2 has 6 O (2 at 2.09, 2 at 2.13 and 2 at 2.17 Å). O has 4 Sc (1 at 2.09, 2 at 2.13 and 1 at 2.17 Å). The shortest Sc–Sc distance is 3.26 Å.", "Formation energy: −3.928 eV per atom, from hcp Sc (space group P6_3/mmc, ferromagnetic in the lowest state that our search found in B3LYP, unlike the real metal) and O₂ molecules.", "Magnetism: no moments.", "r²SCAN had relaxed the crystal to 11.89 Å³ per atom.", "Band gap (B3LYP): 5.93 eV, direct, at Γ. On this structure r²SCAN's gap is 4.41 eV, and direct."]}, "run_times": {"this_calculation": ["The learned potential PET-MAD, first guess at the structure, which DFT may not use (40 atoms): 12 s on 4 vCPUs (AMD EPYC).", "r²SCAN single point, 2 runs (40 atoms): 5 s (2×2×2 k-mesh) and 25 s (3×3×3 k-mesh, spin-polarised) on 4 vCPUs (AMD EPYC).", "r²SCAN single point, 2 runs (40 atoms, 5×5×5 k-mesh): 5 to 10 s each on 16 vCPUs (AMD EPYC).", "r²SCAN relaxation (40 atoms, 3×3×3 k-mesh, 4 steps): 12 s on 16 vCPUs (AMD EPYC).", "B3LYP relaxation (40 atoms, 2×2×2 k-mesh, 5 steps): 2.2 min on 16 vCPUs (AMD EPYC).", "r²SCAN single point with band energies (40 atoms, 3×3×3 k-mesh, bands at 25 k-points): 11 s on 16 vCPUs (AMD EPYC).", "r²SCAN single point with band energies (40 atoms, 3×3×3 k-mesh, bands at 2 k-points): 9 s on 4 vCPUs (AMD EPYC).", "B3LYP single point with band energies (40 atoms, 3×3×3 k-mesh, bands at 1 k-point): 2.6 min on 16 vCPUs (Intel Xeon).", "Together these used 91 vCPU-minutes."]}}